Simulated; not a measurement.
{"formula": "Sc5Fe2Ag", "space_group": "I4/mcm", "property": "Bader charges", "method": {"name": "r²SCAN, with Bader's analysis of the density", "program": "our DFT code", "known_error": "In our tests on over 100 crystals, our DFT code's and VASP's mean charges of an element differed by 0.01 e in the median, and by about 0.3 e at most, in perchlorates, where our DFT code's match a calculation with all the electrons."}, "notes": ["A Bader charge is not an oxidation state: in a salt it's usually smaller, and in an alloy it also counts how the atoms share the space.", "Our own script averages the atoms' charges, and gives any maximum of the density on a bond between two like atoms of a non-metal or metalloid to those atoms.", "Electrons between the atoms, as in an electride, count as an atom's unless the density has a maximum there.", "The remaining notes are on the crystal's structure and ground state.", "r²SCAN puts the magnetic metals Cr, Fe and Co too low in energy beside many of their compounds, so one that has been made can seem unstable, most of all where that element is among its competing phases.", "r²SCAN can give a metal moments that are too large, or that the real one lacks, and can choose the wrong order."], "values": {"mean_charges_e": {"Sc": 1.29, "Fe": -2.11, "Ag": -2.22}, "mean_basin_volumes_Å3": {"Sc": 13.9, "Fe": 27.9, "Ag": 35.2}}, "structure": {"cell": {"a": 7.264, "c": 12.167}, "sites": [["Sc", "4c", 0, 0, 0], ["Sc", "16l", 0.1636, 0.6636, 0.1402], ["Fe", "8h", 0.3812, 0.8812, 0], ["Ag", "4a", 0, 0, 0.25]], "relaxed_in": "r²SCAN", "starting_structure": "a guess, made by putting other elements into a known structure and scaling its cell"}, "ground_state": {"method": "r²SCAN", "program": "our DFT code", "energy_above_hull_meV_per_atom": 78, "magnetic_order": "ferromagnetic"}, "run_times": {"this_property": ["Our DFT code, r²SCAN single point with Bader charges (16 atoms, 288 k-points, spin-polarised): 50 s on 16 vCPUs (AMD EPYC)."]}}